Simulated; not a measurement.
{"material": "amorphous Zr₇₄Si₂₆ oxide", "family": "optical oxide films and glasses", "design": {"base": "Zr", "second": "Si", "second_percent": 26, "third": null, "third_percent": 0, "fourth": null, "fourth_percent": 0}, "nominal_atomic_percent": {"O": 66.67, "Si": 8.67, "Zr": 24.67}, "method": "One cell of this glass, which learned potentials quenched from the melt and DFT then relaxed. One cell's values scatter about the glass's. Springs kept the hot anions from pairing. So fast a quench leaves more disorder than a real glass has, and the composition may really crystallise or unmix. VASP then calculated the cells in r²SCAN+rVV10 at one k-point, without spin. A cell counts as relaxed if no force is over 0.15 eV/Å. A learned potential proposes how the ions follow a strain or a field, and directions in which it slides are pinned. That can leave one cell's modulus a fifth too high. The moduli are Voigt's averages, an upper bound. Neighbours are counted within 1.32 times the cation's usual distance to its three nearest anions, and their means are over the cations. The mean bond length averages each kind of bond's median. The formation energy is from the elements' crystals and molecules, whose runs had their own cutoff and k-meshes, with no correction. The electrons' responses are plain r²SCAN's. The spectrum is of independent electrons on a finer mesh, with the empty bands raised by HSE06's shift. Tauc's line is fitted where α is 30,000 to 200,000 per cm, and no gap is given where it ends well below the cells' lowest transitions. The index is at 633 nm, from ε∞ in a finite field, with that spectrum's dispersion.", "check_against_measurements": {"summary": "Against measurements on dense films and bulk glasses of oxides and oxynitrides, this method's mean error, and its root-mean-square error in a change, were: density 1% low and 5% (45 cases); Young's modulus 18% low and 21% (29 cases); index 1% high and 3% (34 cases); dielectric constant κ 3% low and 37% (76 cases); Tauc gap 13% low and 23% (31 cases, and 1 with no value). Over amorphous materials of all sorts, they were 1% high and 2% for 50 bond lengths, and 1% high and 13% for 53 coordination numbers. No formation energy or thermal conductivity was compared.", "properties": {"density": {"bar": "met", "least_change_taken_as_resolved": "12%"}, "Young's modulus": {"bar": "missed, with an error in a change of 21% (23% among films), against a bar of 11% and 64% for predicting no change", "least_change_taken_as_resolved": "26%"}, "refractive index": {"bar": "missed, with an error in a change of 4.1% among films, against a bar of 3.5% and 19% for predicting no change", "least_change_taken_as_resolved": "7%"}, "dielectric constant κ": {"bar": "missed, with an error in a change of 37% (45% among films), against a bar of 15% and 90% for predicting no change", "least_change_taken_as_resolved": "57%"}, "Tauc gap": {"bar": "missed, with an error in a change of 23%, against a bar of 9% and 39% for predicting no change", "least_change_taken_as_resolved": "26%"}, "mean bond length": {"bar": "missed, with an error in a change of 2.7% among films, against a bar of 2% and 22% for predicting no change", "least_change_taken_as_resolved": "4%"}, "mean coordination number": {"bar": "missed, with an error in a change of 13% (15% among films), against a bar of 10% and 69% for predicting no change", "least_change_taken_as_resolved": "17%"}}}, "known_limit": "In the comparison with measurements, five of nine films with much La or Zr had a calculated κ of 1.6 to 1.8 times the measured one, though two of LaLuO₃ had a third too little. So a rise in κ that comes from adding either may not be real.", "atoms_in_the_cell": {"O": 68, "Si": 9, "Zr": 25}, "density_g_per_cm3": 4.399, "youngs_modulus_gpa": 92.933, "mean_coordination": 5.588, "mean_bond_length_angstrom": 2.03, "formation_energy_ev_per_atom": -3.441, "bulk_modulus_gpa": 77.202, "shear_modulus_gpa": 35.761, "failures": [], "structure_from_the_learned_potential": {"cubic_cell_side_angstrom": 11.084, "positions_angstrom": {"O": [[6.151, 6.163, 2.177], [8.292, 5.322, 0.525], [3.318, 1.267, 4.253], [1.347, 2.945, 7.703], [7.164, 1.944, 7.679], [10.717, 8.128, 5.228], [10.294, 2.848, 1.769], [0.229, 8.666, 2.729], [1.62, 2.542, 2.594], [8.922, 10.308, 6.064], [2.806, 5.733, 8.699], [2.125, 9.474, 0.201], [1.278, 6.379, 6.626], [5.405, 3.694, 7.081], [10.773, 10.385, 9.911], [0.013, 8.539, 7.869], [1.196, 6.276, 3.421], [9.731, 3.383, 6.763], [3.78, 1.24, 7.184], [6.917, 5.628, 8.397], [6.051, 0.116, 3.377], [6.112, 0.389, 10.614], [1.214, 2.579, 10.183], [7.32, 1.23, 5.258], [8.325, 9.986, 0.675], [0.574, 7.555, 10.482], [10.005, 1.288, 8.286], [9.844, 0.173, 2.529], [6.539, 3.166, 10.734], [1.136, 11.046, 3.512], [8.421, 6.126, 3.104], [9.366, 1.112, 10.858], [8.777, 8.617, 3.631], [8.269, 10.471, 8.901], [8.639, 3.434, 9.358], [10.543, 0.788, 5.139], [8.837, 7.231, 9.439], [3.308, 3.283, 0.915], [10.157, 5.543, 5.2], [6.88, 7.895, 0.107], [10.62, 5.479, 8.493], [6.412, 6.027, 4.902], [4.155, 2.982, 9.481], [6.353, 8.714, 5.259], [3.406, 0.62, 10.481], [6.593, 8.382, 8.516], [3.588, 6.088, 6.157], [7.869, 1.463, 1.601], [3.27, 7.424, 1.612], [5.303, 2.25, 2.087], [7.485, 3.783, 2.283], [10.446, 4.16, 10.753], [4.904, 5.758, 10.719], [3.409, 4.488, 4.137], [2.196, 10.763, 8.52], [5.665, 8.748, 2.492], [0.525, 3.543, 4.776], [10.569, 6.492, 1.467], [5.471, 2.948, 4.574], [2.243, 10.363, 5.758], [3.688, 9.833, 3.811], [8.295, 7.462, 6.961], [2.924, 8.241, 7.802], [4.659, 9.193, 10.658], [5.58, 10.635, 6.981], [1.731, 5.333, 0.418], [4.177, 10.83, 1.552], [9.176, 2.89, 4.366]], "Si": [[3.551, 10.25, 0.147], [10.07, 3.916, 5.272], [2.704, 6.67, 7.418], [7.544, 5.356, 1.979], [4.957, 10.171, 2.852], [8.896, 0.269, 1.195], [2.554, 10.92, 4.27], [7.59, 7.074, 8.427], [9.558, 0.221, 9.435]], "Zr": [[10.238, 7.0, 3.435], [3.628, 2.804, 3.019], [11.001, 1.809, 3.394], [9.025, 1.318, 6.366], [3.543, 10.172, 7.168], [5.636, 1.702, 6.409], [1.017, 3.502, 0.849], [10.355, 7.028, 7.008], [6.954, 7.654, 3.73], [2.563, 1.773, 8.744], [1.089, 9.192, 9.357], [10.099, 6.188, 10.572], [5.076, 4.843, 5.462], [7.27, 9.452, 6.777], [5.129, 7.366, 0.794], [6.925, 1.976, 3.357], [1.372, 7.611, 1.347], [1.712, 5.275, 4.93], [6.885, 9.641, 10.321], [10.368, 9.882, 4.273], [3.357, 4.753, 10.355], [4.996, 1.861, 0.108], [10.748, 3.445, 8.71], [8.584, 3.19, 0.397], [6.741, 3.658, 8.788]]}}, "structure_relaxed_by_dft": {"cubic_cell_side_angstrom": 11.099, "positions_angstrom": {"O": [[6.154, 6.166, 2.174], [8.307, 5.319, 0.522], [3.332, 1.278, 4.28], [1.357, 2.959, 7.705], [7.165, 1.939, 7.694], [10.74, 8.145, 5.24], [10.308, 2.841, 1.756], [0.234, 8.688, 2.737], [1.624, 2.549, 2.608], [8.925, 10.334, 6.085], [2.802, 5.742, 8.721], [2.125, 9.488, 0.213], [1.286, 6.396, 6.629], [5.419, 3.695, 7.076], [10.797, 10.41, 9.915], [11.098, 8.546, 7.903], [1.192, 6.294, 3.418], [9.754, 3.385, 6.762], [3.793, 1.229, 7.206], [6.917, 5.638, 8.405], [6.061, 0.124, 3.387], [6.12, 0.377, 10.642], [1.204, 2.56, 10.187], [7.336, 1.263, 5.26], [8.329, 10.001, 0.678], [0.583, 7.556, 10.5], [10.008, 1.299, 8.294], [9.867, 0.175, 2.522], [6.551, 3.156, 10.744], [1.148, 11.07, 3.522], [8.431, 6.132, 3.094], [9.372, 1.109, 10.867], [8.796, 8.617, 3.646], [8.284, 10.478, 8.918], [8.65, 3.447, 9.364], [10.547, 0.794, 5.134], [8.832, 7.242, 9.473], [3.302, 3.275, 0.914], [10.155, 5.561, 5.206], [6.888, 7.9, 0.122], [10.626, 5.491, 8.495], [6.437, 6.045, 4.912], [4.146, 2.983, 9.498], [6.372, 8.735, 5.251], [3.415, 0.62, 10.499], [6.592, 8.392, 8.531], [3.607, 6.095, 6.181], [7.881, 1.465, 1.601], [3.279, 7.425, 1.619], [5.306, 2.252, 2.086], [7.492, 3.784, 2.276], [10.469, 4.167, 10.761], [4.915, 5.747, 10.739], [3.421, 4.51, 4.137], [2.202, 10.771, 8.534], [5.669, 8.759, 2.495], [0.527, 3.567, 4.771], [10.577, 6.517, 1.472], [5.469, 2.956, 4.572], [2.24, 10.377, 5.778], [3.703, 9.857, 3.837], [8.31, 7.478, 6.984], [2.924, 8.249, 7.821], [4.657, 9.195, 10.679], [5.594, 10.645, 6.979], [1.727, 5.331, 0.426], [4.179, 10.837, 1.564], [9.199, 2.906, 4.351]], "Si": [[3.553, 10.265, 0.153], [10.083, 3.93, 5.27], [2.71, 6.677, 7.432], [7.55, 5.36, 1.972], [4.97, 10.182, 2.864], [8.907, 0.27, 1.197], [2.564, 10.944, 4.293], [7.592, 7.083, 8.448], [9.572, 0.224, 9.44]], "Zr": [[10.239, 7.015, 3.442], [3.629, 2.812, 3.022], [11.015, 1.819, 3.395], [9.037, 1.32, 6.368], [3.558, 10.184, 7.184], [5.64, 1.701, 6.409], [1.021, 3.486, 0.842], [10.371, 7.04, 7.014], [6.966, 7.663, 3.728], [2.558, 1.764, 8.754], [1.096, 9.199, 9.377], [10.114, 6.195, 10.586], [5.092, 4.853, 5.463], [7.279, 9.457, 6.786], [5.126, 7.369, 0.788], [6.936, 1.988, 3.355], [1.372, 7.611, 1.36], [1.723, 5.293, 4.929], [6.892, 9.647, 10.339], [10.403, 9.894, 4.272], [3.356, 4.753, 10.371], [5.004, 1.86, 0.111], [10.762, 3.451, 8.715], [8.596, 3.189, 0.388], [6.75, 3.662, 8.795]]}}, "run_times": ["melt and quench on the learned potential PET-MAD-S 1.6 (with VASP's single points, to correct its pressure), 6 runs (99 to 102 atoms): 4,096 to 9,321 s each on 4 vCPUs (AMD EPYC, Intel Xeon).", "r²SCAN+rVV10 relaxation in VASP, 6 runs (99 to 102 atoms): 292 to 4,348 s each on 16 vCPUs (AMD EPYC).", "r²SCAN response to a field in VASP, 4 runs (99 to 102 atoms): 1,858 to 2,506 s each on 16 vCPUs (AMD EPYC, Intel Xeon).", "r²SCAN+rVV10 force constants in VASP, 4 runs (99 to 102 atoms): 558 to 764 s each on 16 vCPUs (AMD EPYC).", "r²SCAN+rVV10 elastic constants in VASP, 5 runs (99 to 102 atoms): 714 to 1,518 s each on 16 vCPUs (AMD EPYC, Intel Xeon).", "HSE06 levels in VASP, 4 runs (99 to 102 atoms): 163 to 373 s each on 16 vCPUs (AMD EPYC, Intel Xeon).", "r²SCAN optical spectrum in VASP, 4 runs (99 to 102 atoms): 785 to 1,400 s each on 16 vCPUs (AMD EPYC, Intel Xeon).", "r²SCAN+rVV10 elastic constants in VASP, with no result: 1,217 s on 16 vCPUs (AMD EPYC)."]}